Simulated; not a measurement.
{"formula": "Bi2SF4", "space_group": "P4_2/mnm", "property": "lattice thermal conductivity", "of": {"temperature_K": 300}, "method": {"name": "harmonic phonons by finite displacements in r²SCAN", "program": "Our DFT code for the forces and phonopy 4.13 for the interpolation, with our own scripts for the force constants and sums", "known_error": "In our tests of r²SCAN, 11 of 136 crystals with a measured structure had an imaginary mode, and in 7 crystals whose lowest mode was at 20i to 73i cm⁻¹, VASP's lay within 9 cm⁻¹ of it."}, "notes": ["The vibrations are calculated without spin–orbit coupling, which can shift them with such heavy atoms.", "The remaining notes are on the crystal's structure and ground state.", "Without spin–orbit coupling, the gap in r²SCAN of a compound of Pb, Bi or Po can be far wider than the real one, as it is in PbTe and Bi₂Te₃.", "With spin–orbit coupling a gap in r²SCAN is usually too narrow, so it needn't be nearer the real one than the gap without."], "caution": "Some of these results are doubtful; see the notes after them.", "values": {"conductivity_W_per_m_K": null}, "structure": {"cell": {"a": 7.305, "c": 3.895}, "sites": [["Bi", "4f", 0.2839, 0.2839, 0], ["S", "2a", 0, 0, 0], ["F", "8i", 0.1642, 0.5899, 0]], "relaxed_in": "r²SCAN", "starting_structure": "a calculated one from the Alexandria database"}, "ground_state": {"method": "r²SCAN", "program": "our DFT code", "energy_above_hull_meV_per_atom": 52, "magnetic_order": "none"}, "notes_on_the_results": {"notes": ["No conductivity was calculated, since the Boltzmann equation needs every phonon to be real.", "There are imaginary modes at 5 of the 7 wavevectors that were calculated. The lowest calculated mode is 89i cm⁻¹ at Γ. It has 45% of its kinetic energy on S, 29% on Bi and 26% on F, and moves the atoms mostly perpendicular to c. S moves furthest. So the crystal would distort at 0 K, unless zero-point motion prevents it. Heat can make such a structure stable, which harmonic phonons can't show."]}, "run_times": {"this_property": ["Our DFT code, r²SCAN single point (14 atoms, 128 k-points): 15 s on 4 vCPUs (Intel Xeon).", "Our DFT code, r²SCAN single point, 43 runs: from 9 s (14 atoms, 128 k-points) to 1.9 min (56 atoms, 32 k-points) on 16 vCPUs (Intel Xeon), summing to 32 min.", "Our DFT code, r²SCAN DFPT permittivity and Born charges with their ground state (14 atoms, 72 k-points, 396-point k-mesh for the density and further k-points of its own for the field's response): 60 s on 16 vCPUs (Intel Xeon).", "phonopy, phonon spectrum and thermal properties from given force constants (14 atoms): 3 s on 4 vCPUs (AMD EPYC).", "phonopy, phonon density of states from given force constants (14 atoms): 2 s on 4 vCPUs (AMD EPYC).", "Together these used 8.7 vCPU-hours."]}}